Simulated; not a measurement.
{"formula": "Sr2TiO4", "space_group": "I4/mmm", "property": "the optical frequencies, with the atoms that move in each", "method": {"name": "lattice dynamics at Γ, starting from the crystal as relaxed in HSEsol", "program": "our DFT code", "run_in": "HSEsol", "as_run": ["Our DFT code calculated the vibrations at Γ by perturbation theory in HSEsol, for the relaxed crystal."], "in_general": "The harmonic frequencies at the zone centre of the primitive cell are calculated in the ground state's own method and magnetic order, for a metal or an insulator. They leave out the longitudinal shift, anharmonicity and the rest of the zone, so they can't show that a crystal is stable. Against 15 or more crystals' measurements, r²SCAN's and HSE06's highest frequency was typically 2 or 3% off, more if soft. Our DFT code gives the force constants, or VASP the forces on displaced atoms, from which our own scripts take them. The scripts impose the crystal's symmetry and the acoustic sum rule, and find the modes."}, "notes": ["Our DFT code calculated the vibrations at Γ by perturbation theory in HSEsol, for the relaxed crystal."], "values": {"lowest_optical_vibration_at_Γ_in_cm⁻¹": 120, "highest_vibration_at_Γ_without_the_longitudinal_shift_in_cm⁻¹": 590}, "structure": {"cell": {"a": 3.849, "c": 12.436}, "sites": [["Sr", "4e", 0, 0, 0.3547], ["Ti", "2a", 0, 0, 0], ["O", "4c", 0, 0.5, 0], ["O", "4e", 0, 0, 0.1577]], "relaxed_in": "HSEsol", "starting_structure": "a measured one from the Crystallography Open Database"}, "notes_on_the_results": {"notes": ["Optical vibrations at Γ in cm⁻¹, each with the element that has the largest share of its kinetic energy: 120 (×2, 99% Sr), 143 (×2, 75% O), 205 (×2, 82% Ti), 209 (99% Sr), 221 (40% O), 249 (×2, 98% O), 284 (×2, 99% O), 318 (100% O), 366 (54% Ti), 503 (92% O), 566 (×2, 100% O), 590 (99% O). In a polar crystal these are the transverse frequencies.", "Each element's frequency in cm⁻¹, if one of its atoms moved in every primitive cell, all in step, with the other atoms held, as a root mean square over sites and directions: Sr 140, Ti 240 and O 378. That leaves out the forces between an atom and its own copies, the nearest 3.8 Å away, so an atom that moved alone could be far faster. The root mean square of all the frequencies at Γ, with the three acoustic ones as zero, is 309 cm⁻¹."]}, "run_times": {"this_calculation": ["Our DFT code, HSEsol DFPT Γ-point phonons with their ground state (7 atoms, 147 k-points): 28 min on 16 vCPUs (Intel Xeon)."]}}